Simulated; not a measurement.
{"formula": "SrCaGa4O8", "space_group": "Imm2", "property": "large polarons", "method": {"name": "r²SCAN, by Fröhlich's model and Feynman's solution of it, from the band masses, the Born charges and the vibrations at Γ", "program": "dft", "known_error": "In our tests on six simple semiconductors and halides, the electrons' coupling lay within 20% of the value that follows from measurements in five (listed by Devreese, arXiv:cond-mat/0004497) and was half of it in CuCl (whose measured phonon we took from memory), and holes, edges of d or f bands and compounds of Pb, Bi or Po weren't tested."}, "notes": ["Masses are in electron masses, at the polar phonons' energy from each band edge, and α is the Fröhlich coupling. The model leaves out short-range forces, which can trap a carrier whatever its α.", "Here k is in the reciprocal vectors of the cell that is given.", "The remaining notes are on the crystal's structure and ground state.", "The gap in r²SCAN is typically 20 to 30% too narrow, by our tests."], "caution": "Some of these results are doubtful; see the notes after them.", "structure": {"cell": {"a": 8.07, "b": 9.107, "c": 5.145}, "sites": [["Sr", "2a", 0, 0, 0], ["Ca", "2b", 0, 0.5, 0.4374], ["Ga", "8e", 0.2124, 0.333, 0.9683], ["O", "4c", 0.1871, 0, 0.5943], ["O", "4d", 0, 0.3252, 0.0955], ["O", "8e", 0.2104, 0.3398, 0.6103]], "relaxed_in": "r²SCAN", "starting_structure": "a calculated one, made by putting other elements into a structure from the Materials Project or the Crystallography Open Database and relaxing it with the learned potential PET-OMat"}, "values": {"electron_frohlich_coupling": 2.58, "electron_polaron_binding_meV": 121, "electron_polaron_mass_m_e": 0.61, "hole_frohlich_coupling": null, "hole_polaron_binding_meV": null, "hole_polaron_mass_m_e": null, "mean_longitudinal_polar_phonon_meV": 45}, "ground_state": {"method": "r²SCAN", "program": "dft", "energy_above_hull_meV_per_atom": 12, "magnetic_order": "none"}, "notes_on_the_results": {"notes": ["ε∞ is 3.27 and ε₀ is 13.5, and 1/ε∞ − 1/ε₀, as a mean over directions, is 0.231. The longitudinal polar modes that screen most lie between 14 and 92 meV. One mean stands for them only roughly.", "Electrons, at Γ: the conductivity mass is 0.36, and α uses ⟨√m⟩² = 0.36. Summed over the polar modes, α is 2.58, and with a mean phonon of 45 meV the length √(ħ/2mω) is 15.2 Å. The polaron is bound by 121 meV, and its mass is 0.61.", "Holes, at Γ: the conductivity mass is 2.8, and α uses ⟨√m⟩² = 4.5. Summed over the polar modes, α is 9.06, and with a mean phonon of 45 meV the length √(ħ/2mω) is 4.4 Å. The polaron is bound by 518 meV, and its mass is 5000. With the band's anisotropy, the coupling is taken to add to the polaron's mass as α = 18.06 would in a round band. By direction and band, the masses run from about 0.68 to 16 or more, so one mass stands for them only roughly. The polaron's binding and mass are unsure, since so strongly coupled a carrier may well trap itself and hop, which a large polaron's model doesn't describe. None of these numbers for the holes counts as a value, since in r²SCAN another valley at a point near k = (0.5, 0.5, 0), or a flat stretch of the band, lies within 0.05 eV of their edge, and the model leaves that out."]}, "run_times": {"this_property": ["r²SCAN DFPT Γ-point phonons, permittivity and Born charges with their ground state (14 atoms, 45 k-points, further k-points of its own for the field's response): 20 s on 16 vCPUs (AMD EPYC).", "r²SCAN single point with band energies, 4 runs (14 atoms, 45 k-points): from 16 s (bands at 30 k-points) to 21 s (bands at 56 k-points) on 4 vCPUs (AMD EPYC), summing to 74 s.", "Together these used 10 vCPU-minutes."]}}